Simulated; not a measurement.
{"formula": "FeIr2", "space_group": "C2/m", "property": "Bader charges", "method": {"name": "r²SCAN, with Bader's analysis of the density", "program": "our DFT code", "known_error": "In our tests on over 100 crystals, our DFT code's and VASP's mean charges of an element differed by 0.01 e in the median, and by about 0.3 e at most, in perchlorates, where our DFT code's match a calculation with all the electrons."}, "notes": ["Sites are numbered by element in the order of the structure's list, and are given only where an element's atoms differ by 0.05 e or more.", "A Bader charge is not an oxidation state: in a salt it's usually smaller, and in an alloy it also counts how the atoms share the space.", "Our own script averages the atoms' charges, and gives any maximum of the density on a bond between two like atoms of a non-metal or metalloid to those atoms.", "Electrons between the atoms, as in an electride, count as an atom's unless the density has a maximum there.", "The values leave out spin–orbit coupling.", "The remaining notes are on the crystal's structure and ground state.", "r²SCAN puts the magnetic metals Cr, Fe and Co too low in energy beside many of their compounds, so one that has been made can seem unstable, most of all where that element is among its competing phases.", "r²SCAN can give a metal moments that are too large, or that the real one lacks, and can choose the wrong order."], "values": {"mean_charges_e": {"Fe": 0.75, "Ir": -0.37}, "charges_of_unlike_sites_e": {"Ir1": -0.42, "Ir2": -0.33}, "mean_basin_volumes_Å3": {"Fe": 9.5, "Ir": 15.6}}, "structure": {"cell": {"a": 9.765, "b": 2.714, "c": 6.364, "beta": 104.94}, "sites": [["Fe", "4i", 0.032, 0, 0.3036], ["Ir", "4i", 0.31, 0, 0.3669], ["Ir", "4i", 0.3624, 0, 0.9753]], "relaxed_in": "r²SCAN", "starting_structure": "a calculated one from the Alexandria database"}, "ground_state": {"method": "r²SCAN", "program": "our DFT code", "energy_above_hull_meV_per_atom": 50, "magnetic_order": "antiferromagnetic"}, "run_times": {"this_property": ["Our DFT code, r²SCAN single point with Bader charges (12 atoms, 540 k-points, spin-polarised): 55 s on 16 vCPUs (AMD EPYC)."]}}